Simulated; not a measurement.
{"formula": "SrHf4Te8", "space_group": "C2/m", "property": "orbital make-up of the electronic states", "method": {"name": "r²SCAN+rVV10, with Löwdin's projections of the states", "program": "our DFT code", "known_error": "In our tests on 61 crystals, our DFT code and VASP agreed within 0.05 eV on a centre and 1 point on a share nine times in ten, but another choice of orbitals often changes a share by 10 to 60% of itself, and typically moves a centre by 0.1 eV, or by 0.3 for an early metal's d and 0.7 for a metal's p."}, "notes": ["Our DFT code projects the states on free atoms' orbitals, made orthogonal by Löwdin's method, and our own script averages over energy, so counts and shares are approximate.", "A shell's centre is the mean energy of the middle 80% of its filled states, over all its element's atoms, and its marks are the means around their 10% and 90% points. Its count includes its share of the bonds, so a formally empty shell has one too.", "Energies are from the Fermi level, and states are counted down to −17 eV. A shell may have gaps between its marks, so its centre is a mean and needn't be a level. Weight in a distant band can pull a mark far out, and the centre too.", "Densities of states are of both spins, and are converged to about 5%, except beside narrow peaks and in dips. Those at the Fermi level are averaged over about 0.1 eV, so beside a steep edge they take in its tail.", "The rest of the states lies in shells that aren't named, such as most elements' outer s, or in no orbital, as between the atoms. Most metals' empty p shells aren't projected on, so their neighbours' counts and shares take in part of that weight.", "The empty d shell of Sr is projected on for the shares, and not for the counts.", "The d shell of Sr is wide enough to take in part of the neighbours' states, so its weight at the Fermi level can be too high.", "These states are calculated without spin–orbit coupling, which would split Hf 5d and Te 5p."], "structure": {"cell": {"a": 13.856, "b": 8.003, "c": 10.423, "beta": 130.85}, "sites": [["Sr", "2a", 0, 0, 0], ["Hf", "4h", 0, 0.2632, 0.5], ["Hf", "4i", 0.2547, 0, 0.5006], ["Te", "4i", 0.0237, 0, 0.7113], ["Te", "4i", 0.4711, 0, 0.2706], ["Te", "8j", 0.2262, 0.2556, 0.279]], "relaxed_in": "r²SCAN+rVV10", "starting_structure": "a calculated one from the Alexandria database"}, "values": {"filled_shells": {"Hf 5d": {"electrons_per_atom": 2.9, "centre_eV": null, "lower_mark_eV": null, "upper_mark_eV": -0.6}, "Te 5s": {"electrons_per_atom": 1.8, "centre_eV": -11.8, "lower_mark_eV": -12.5, "upper_mark_eV": -9.5}, "Te 5p": {"electrons_per_atom": 4.5, "centre_eV": -3.4, "lower_mark_eV": -5.1, "upper_mark_eV": -1.9}}, "states_at_the_fermi_level_per_eV_per_atom": 0.37, "mean_states_per_eV_per_atom_in_ranges_from_the_fermi_level": {"−1.5 to 0 eV": 0.17, "−0.3 to 0 eV": 0.38, "0 to 0.3 eV": 0.5, "0 to 1.5 eV": 0.56}, "shares_at_the_fermi_level_percent": {"Hf 5d": 75, "Te 5p": 15, "Sr 4d": 3, "Te 5s": 1, "the rest": 5}, "states_at_the_fermi_level_per_eV_per_atom_of_its_element": {"Sr 4d": 0.16, "Hf 5d": 0.91, "Te 5s": 0.004, "Te 5p": 0.093}}, "ground_state": {"method": "r²SCAN+rVV10", "program": "our DFT code", "energy_above_hull_meV_per_atom": 42, "magnetic_order": "none"}, "notes_on_the_results": {"notes": ["Part of Hf 5d lies far down, among the s bands, which pull its lower mark down to −8.9 eV, and can pull its centre too, which comes out at −3.42 eV, so neither is given as a value.", "Within 1.5 eV of the Fermi level the density of states, per eV and atom and averaged over about 0.1 eV, is highest (0.68) at +0.60 eV. Within 1.5 eV of the Fermi level it is lowest (0.024) at −0.60 eV."]}, "run_times": {"this_property": ["Our DFT code, r²SCAN+rVV10 single point with density of states, 2 runs (13 atoms, 6×6×6 k-mesh, 11×11×11 k-mesh for the density of states): 3.3 to 5.7 min each on 16 vCPUs (Intel Xeon).", "Of these, the runs added for the analysis of the shells (methods run: r²SCAN+rVV10) used 90 vCPU-minutes.", "Of these, the runs added for the analysis of the Fermi level (methods run: r²SCAN+rVV10) used 53 vCPU-minutes.", "A calculation may also rest on runs that weren't added for it."]}}